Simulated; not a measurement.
{"molecule": "F3NO", "what": "The cross section and rate for the ionisation of trifluoramine oxide by electrons, with its polarisability, in the gas", "formula": "F3NO", "about": "Each species is calculated as one molecule in vacuum, in its lowest form found. Molecules are chosen to fill series, and some have never been made.", "series": ["The ions of MOF3, in the gas", "The ions of NOFₙ, in the gas"], "method": {"structure": "The lowest form found of the neutral, a singlet, from starts that the learned potential OrbMol-v2 proposed. It was relaxed in ωB97X-D3(BJ), in PySCF.", "cross_section": "The binary-encounter-Bethe (BEB) model of Kim and Rudd (Phys. Rev. A 50, 3954), a formula with no fitted constant, on the binding and kinetic energies of Hartree–Fock orbitals from PySCF 2.15.1. Those are in def2-TZVP. The level with the largest share (96%) of the orbital that ωB97X-D3(BJ)'s ion lacks is moved to ωB97M-V's vertical ionisation energy, as is any that lies above that, and the others keep Hartree–Fock's energies, which are often too deep. The rates depend strongly on those levels, so they're rougher than the peak. It's the total over all the ions that a collision gives, but leaves out excitation followed by autoionisation. Orbitals of like energies are listed together.", "on_G₀W₀'s_levels": "The same sum, on ωB97X-D3(BJ)'s orbitals in that basis, with their binding energies from PySCF's G₀W₀ (density-fitted, by analytic continuation), and with no level moved. Each estimates a band of the photoelectron spectrum, without spin–orbit coupling, though beyond about 20 eV a real band often breaks up into satellites. Levels that DFT puts deeper than 40 eV only keep DFT's energies, and are marked so. A level's make-up is Löwdin's, in the free atoms' orbitals.", "dipole_and_polarisability": "ωB97M-V without its VV10 term, in PySCF, with all electrons in x2c-TZVPPall and diffuse functions. The polarisability is the electronic part alone, from the dipole in small static fields."}, "checks_against_measurements": ["On 13 measured peak cross sections of main-group molecules (etchants, CO2 and halides of Si, Ga, Ge and Sn), BEB on Hartree–Fock's levels is off by a mean of 1.54 Å² (20.6%), and it misses the limits that were set beforehand (20% in values, 50% in their differences, and 85% of those with the right sign). Its mean signed error is -9.8%, and its largest is 3.71 Å². Its differences between related molecules are 38% off, and 10 of the 11 that are clearly not zero have the right sign. On those 13, BEB on G₀W₀'s levels is off by 22.7%, and misses the limits too. On 7 more (alcohols, oxides of nitrogen and C2H2), which are too few to judge, the two are off by 12.5% and 20.6%, or 16.1% and 19.5% with a rough value for SiMe4.", "The rates, and the cross sections away from the peak, aren't checked.", "On 240 measured photoelectron bands up to 20 eV, of 50 small closed-shell molecules with no metal (matched in order), G₀W₀ is off by a mean of 0.24 eV (1.6%) and at most 1.0 eV, which passes the limit of 3% that was set beforehand. On 58 measured first bands of closed shells, many with heavy atoms, G₀W₀ is off by a mean of 0.15 eV (1.3%) and at most 0.5 eV, which passes the limit of 3% that was set beforehand. Radicals' aren't checked.", "On 16 measured polarisabilities (of hydrides, halides, three metallocenes and OsO4), ωB97M-V is off by a mean of 0.31 Å³ (3.6%), which passes the limit of 6% that was set beforehand, as do its trends. It had no case like this one, so this counts as unchecked."], "vertical_ionisation_energy_eV": {"ωB97M-V": 14.13, "PBE0-D3(BJ)": 14.09, "r²SCAN-D4": 13.95, "B2GP-PLYP-D3(BJ)": 14.42, "CCSD(T)": 14.25}, "Hartree–Fock_orbitals_[binding_eV,kinetic_eV,electrons]": [[15.4, 74.9, 4, "moved to the ionisation energy"], [19.1, 94.4, 6], [20.0, 84.4, 2], [20.8, 85.0, 4], [23.0, 76.8, 2], [24.8, 69.7, 4], [29.4, 87.5, 2], [43.4, 87.5, 2], [45.4, 106.1, 4], [49.7, 81.1, 2], [436.9, 602.8, 2], [562.2, 794.4, 2], [718.5, 1013.5, 6]], "BEB_cross_section_Å²": {"15 eV": 0.0573, "20 eV": 0.439, "30 eV": 1.91, "50 eV": 3.92, "70 eV": 4.9, "100 eV": 5.45, "200 eV": 5.21, "500 eV": 3.54, "1000 eV": 2.28}, "its_peak": {"eV": 125, "Å²": 5.54}, "BEB_rate_coefficient_for_Maxwellian_electrons_m³_per_s": {"kT = 2 eV": {"value": 1.1e-17, "with_the_methods'_highest_and_lowest_ionisation_energies": [9.3e-18, 1.2e-17]}, "kT = 3 eV": {"value": 1.8e-16, "with_the_methods'_highest_and_lowest_ionisation_energies": [1.6e-16, 1.9e-16]}, "kT = 5 eV": {"value": 2.1e-15, "with_the_methods'_highest_and_lowest_ionisation_energies": [2e-15, 2.2e-15]}, "kT = 10 eV": {"value": 1.9e-14, "with_the_methods'_highest_and_lowest_ionisation_energies": [1.8e-14, 1.9e-14]}}, "on_G₀W₀'s_levels": {"G₀W₀_levels_[binding_eV,kinetic_eV,electrons,make-up]": [[14.4, 81.0, 4, "64% O 2p, 33% F 2p"], [16.3, 94.3, 6, "97% F 2p"], [17.7, 84.4, 6, "94% F 2p"], [20.5, 77.1, 2, "41% O 2p, 31% O 2s"], [22.4, 72.4, 4, "45% F 2p, 32% N 2p"], [26.0, 92.3, 2, "36% F 2p, 25% F 2s"], [37.7, 89.7, 2, "31% O 2s, 29% N 2p"], [39.1, 105.8, 4, "85% F 2s"], [42.1, 78.1, 2, "40% F 2s, 36% N 2s", "DFT's"], [403.8, 602.0, 2, "100% N 1s", "DFT's"], [525.8, 793.7, 2, "100% O 1s", "DFT's"], [676.0, 1012.8, 6, "100% F 1s", "DFT's"]], "BEB_cross_section_Å²": {"15 eV": 0.0378, "20 eV": 0.716, "30 eV": 2.58, "50 eV": 4.86, "70 eV": 5.91, "100 eV": 6.45, "200 eV": 6.05, "500 eV": 4.06, "1000 eV": 2.6}, "its_peak": {"eV": 118, "Å²": 6.51}, "BEB_rate_coefficient_for_Maxwellian_electrons_m³_per_s": {"kT = 2 eV": 1.3e-17, "kT = 3 eV": 2.4e-16, "kT = 5 eV": 2.9e-15, "kT = 10 eV": 2.5e-14}, "agreement": "Its first level, at 14.36 eV, is 2% above ωB97M-V's vertical ionisation energy. Its peak is 18% above that on Hartree–Fock's levels, and its rate at kT = 3 eV is 35% above theirs."}, "in_ωB97M-V": {"dipole_moment_D": 0.15, "mean_polarisability_Å³": 3.72}, "atoms_in_ωB97X-D3(BJ)_Å": "N 0.000 0.000 0.000; O 0.849 -0.629 -0.469; F 0.242 1.383 0.174; F -0.428 -0.361 1.299; F -1.236 0.031 -0.689", "run_times": ["ωB97X-D3(BJ) relaxations of a neutral species, with its vibrations, and its single points in four functionals and with spin–orbit coupling, and its ions at that structure, its Hartree–Fock orbitals and its dipole in small fields, in PySCF (5 atoms): 206 s on 4 vCPUs (AMD EPYC).", "ωB97X-D3(BJ) single points of a neutral and its cation, with the neutral's Hartree–Fock orbitals and G0W0 levels, in PySCF (5 atoms): 21 s on 4 vCPUs (AMD EPYC)."]}